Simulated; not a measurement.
{"material": "amorphous Si₅₇Sc₂₄La₁₉ oxynitride with 27% N", "family": "silicate, aluminate and oxynitride glasses", "design": {"Al": 0, "Mg": 0, "Sr": 0, "La": 19, "Y": 0, "Sc": 24, "Ta": 0, "Ti": 0, "nitrogen": 27}, "nominal_atomic_percent": {"Si": 22.16, "Sc": 9.33, "La": 7.38, "O": 44.62, "N": 16.5}, "method": "A learned potential (a NEP fitted to r²SCAN) cooled 16 melts of about 400 atoms from 3899 K at 7 K/ps in LAMMPS. Anions were kept from pairing in the melts, and any percentage of N in the name is of the anions. The densities and neighbours are the potential's, at 300 K, over the 16 that stayed amorphous. The mean coordination counts the anions around a cation, which lie within 3.2 Å of La, 2.75 Å of Sc and 2.1 Å of Si, or 0.1 Å more for nitrogen. The neighbours are counted in the same way. The rest are means over small cells, which the potential quenched faster. r²SCAN in the DFT code relaxed the atoms without spin, in a cell whose volume the potential had set, and HSE06 was run on the result. A gap lies between a cell's highest filled and lowest empty levels at Γ, so tail and defect states count. The formation energy is from the elements' crystals and O₂ and N₂ molecules, with no correction. The quench is many orders of magnitude faster than any real melt's, and the glass has no hydrogen or pores, so a deposited film may be denser or lighter. This composition may crystallise, unmix or lose nitrogen when it is really melted.", "check_against_measurements": {"summary": "This method's density was compared with 56 measurements on bulk silicate, aluminate and oxynitride glasses, of which 23 were new after the potential's last refit. It was 4% low on average and 11% low at worst, in the only glass with Ta, and a change between two glasses was off by 3.7% (root mean square). Only one glass had Ti, and every one with nitrogen also had Mg, Sr, Sc, Y or La. The number density is the same quantity over the known mean mass, so it has the same errors. No deposited film was compared, and nor was any gap, formation energy or coordination number.", "properties": {"density": {"bar": "met", "least_change_taken_as_resolved": "8%"}, "number density": {"bar": "met", "least_change_taken_as_resolved": "8%"}}}, "density_g_per_cm3": {"mean": 3.768, "standard_error": 0.011}, "atoms_per_nm3": {"mean": 75.332, "standard_error": 0.167}, "mean_coordination": {"mean": 5.038, "standard_error": 0.015}, "formation_energy_ev_per_atom": {"mean": -2.717, "standard_error": 0.006}, "r2scan_gap_ev": {"mean": 3.358, "standard_error": 0.075}, "hse06_gap_ev": {"mean": 4.532, "standard_error": 0.09}, "each_glass_density_g_per_cm3": [3.764, 3.711, 3.859, 3.745, 3.761, 3.719, 3.734, 3.755, 3.771, 3.797, 3.703, 3.783, 3.813, 3.79, 3.822, 3.757], "neighbours": {"La": {"O": {"number": 5.756, "distance_angstrom": 2.593}, "N": {"number": 1.623, "distance_angstrom": 2.712}}, "Sc": {"O": {"number": 4.346, "distance_angstrom": 2.162}, "N": {"number": 1.293, "distance_angstrom": 2.264}}, "Si": {"O": {"number": 2.406, "distance_angstrom": 1.651}, "N": {"number": 1.598, "distance_angstrom": 1.719}}}, "small_cells": {"asked": 6, "relaxed": 6, "with_hse06": 6, "whose_relaxation_ended_early": 0, "with_crystalline_order": 0}, "run_times": ["a learned potential's quench at 7 K/ps in LAMMPS, 4 melts to a run, 4 runs (399 to 401 atoms): 4,302 to 4,698 s each on 4 vCPUs (AMD EPYC).", "a learned potential's quench of 6 small cells in LAMMPS (80 atoms): 259 s on 4 vCPUs (AMD EPYC).", "r²SCAN relaxation, 6 runs (80 to 82 atoms): 36 to 110 s each on 16 vCPUs (AMD EPYC, Intel Xeon).", "r²SCAN single point, 6 runs (80 to 82 atoms): 6 to 15 s each on 16 vCPUs (AMD EPYC, Intel Xeon).", "HSE06 single point, 6 runs (80 to 82 atoms): 20 to 42 s each on 16 vCPUs (AMD EPYC, Intel Xeon)."]}